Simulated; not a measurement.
{"formula": "Y5Ru2Sb", "space_group": "I4/mcm", "property": "Mössbauer parameters", "of": {"nucleus": "99Ru"}, "method": {"name": "r²SCAN", "program": "dft", "known_error": "In our tests its isomer shifts missed 11 measured ones by 0.06 mm/s on average, of a range of 1.9."}, "notes": ["The parameters are for atoms at rest. Velocities are for the γ ray of 89.4 keV. The coupling is eQVzz, for the excited level's tabulated quadrupole moment Q of +231 mb (Stone, IAEA, INDC(NDS)-0833, 2021).", "The isomer shift is against Ru metal, from the density at the nucleus by a straight line that is fitted to the measured shifts of 11 sites. Four of those are complex ions, which we calculated in salts of our own choice. We haven't compared this nucleus's calculated couplings with measured ones.", "Spin–orbit coupling is left out, which can move the gradients at and beside Sb. In our tests it moved some heavy elements' by next to nothing, and Bi's in Bi₂Se₃ by over half."], "values": {"sites": {"Ru": {"isomer_shift_mm_per_s": 0.18, "quadrupole_coupling_mm_per_s": -0.5, "Vzz_1e21_V_per_m2": -6.4, "asymmetry": 0.62, "Vzz_axis": "at right angles to c (towards a neighbouring Ru)"}}}, "structure": {"cell": {"a": 7.713, "c": 13.535}, "sites": [["Y", "4c", 0, 0, 0], ["Y", "16l", 0.1576, 0.6576, 0.1348], ["Ru", "8h", 0.3614, 0.8614, 0], ["Sb", "4a", 0, 0, 0.25]], "relaxed_in": "r²SCAN", "starting_structure": "a calculated one from the Alexandria database"}, "ground_state": {"method": "r²SCAN", "program": "dft", "energy_above_hull_meV_per_atom": 31, "magnetic_order": "none"}, "notes_on_the_results": {"notes": ["By Löwdin's projections, Ru's d orbitals hold 7.60 electrons, and dxy + dx²−y² − (dxz + dyz)/2 − dz² is +0.10, with z along the axis of Vzz. These counts move charge from anions to cations, so they compare only between sites with like neighbours, and to about 0.03 electron. A positive imbalance makes Vzz more positive, but uneven p orbitals, which aren't counted, often outweigh it."]}, "run_times": {"this_property": ["r²SCAN single point with electric field gradients (16 atoms, 600 k-points): 24 s on 16 vCPUs (AMD EPYC).", "r²SCAN single point with electric field gradients (16 atoms, 245 k-points): 25 s on 4 vCPUs (AMD EPYC).", "r²SCAN single point (16 atoms, 245 k-points): 42 s on 4 vCPUs (AMD EPYC).", "Together these used 11 vCPU-minutes."]}}